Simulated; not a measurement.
{"formula": "Mg3Cu8Zn", "space_group": "R3m", "property": "Bader charges", "method": {"name": "r²SCAN, with Bader's analysis of the density", "program": "our DFT code", "known_error": "In our tests on over 100 crystals, our DFT code's and VASP's mean charges of an element differed by 0.01 e in the median, and by about 0.3 e at most, in perchlorates, where our DFT code's match a calculation with all the electrons."}, "notes": ["Sites are numbered by element in the order of the structure's list, and are given only where an element's atoms differ by 0.05 e or more.", "A Bader charge is not an oxidation state: in a salt it's usually smaller, and in an alloy it also counts how the atoms share the space.", "Our own script averages the atoms' charges, and gives any maximum of the density on a bond between two like atoms of a non-metal or metalloid to those atoms.", "Electrons between the atoms, as in an electride, count as an atom's unless the density has a maximum there."], "values": {"mean_charges_e": {"Mg": 1.57, "Cu": -0.59, "Zn": 0.03}, "charges_of_unlike_sites_e": {"Cu1": -0.41, "Cu2": -0.78, "Cu3": -0.63, "Cu4": -0.56}, "mean_basin_volumes_Å3": {"Mg": 6.1, "Cu": 16.3, "Zn": 16.1}}, "structure": {"cell": {"a": 4.881, "c": 23.917}, "sites": [["Mg", "3a", 0, 0, 0], ["Mg", "3a", 0, 0, 0.1272], ["Mg", "3a", 0, 0, 0.506], ["Cu", "3a", 0, 0, 0.3149], ["Cu", "3a", 0, 0, 0.8151], ["Cu", "9b", 0.167, 0.833, 0.3977], ["Cu", "9b", 0.1667, 0.8333, 0.899], ["Zn", "3a", 0, 0, 0.6284]], "relaxed_in": "r²SCAN", "starting_structure": "a calculated one from the Alexandria database"}, "ground_state": {"method": "r²SCAN", "program": "our DFT code", "energy_above_hull_meV_per_atom": 25, "magnetic_order": "none"}, "run_times": {"this_property": ["Our DFT code, r²SCAN single point with Bader charges (12 atoms, 500 k-points): 57 s on 4 vCPUs (AMD EPYC)."]}}